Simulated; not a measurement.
{"formula": "Ti6Pd5Sn", "space_group": "Cmmm", "property": "orbital make-up of the electronic states", "method": {"name": "r²SCAN, with Löwdin's projections of the states", "program": "our DFT code", "known_error": "In our tests on 61 crystals, our DFT code and VASP agreed within 0.05 eV on a centre and 1 point on a share nine times in ten, but another choice of orbitals often changes a share by 10 to 60% of itself, and typically moves a centre by 0.1 eV, or by 0.3 for an early metal's d and 0.7 for a metal's p."}, "notes": ["Our DFT code projects the states on free atoms' orbitals, made orthogonal by Löwdin's method, and our own script averages over energy, so counts and shares are approximate.", "A shell's centre is the mean energy of the middle 80% of its filled states, over all its element's atoms, and its marks are the means around their 10% and 90% points. Its count includes its share of the bonds, so a formally empty shell has one too.", "Energies are from the Fermi level, and states are counted down to −12 eV, or −17 for Ti 3d, Sn 5s and Sn 5p. A shell may have gaps between its marks, so its centre is a mean and needn't be a level. Weight in a distant band can pull a mark far out, and the centre too.", "Densities of states are of both spins, and are converged to about 5%, except beside narrow peaks and in dips. Those at the Fermi level are averaged over about 0.1 eV, so beside a steep edge they take in its tail.", "The rest of the states lies in shells that aren't named, such as most elements' outer s, or in no orbital, as between the atoms. Most metals' empty p shells aren't projected on, so their neighbours' counts and shares take in part of that weight.", "These states are calculated without spin–orbit coupling, which would split Sn 5p.", "The remaining notes are on the crystal's structure and ground state.", "r²SCAN can give a metal moments that are too large, or that the real one lacks, and can choose the wrong order."], "caution": "The crystal's structure or ground state is in some doubt; see the notes after the results.", "values": {"filled_shells": {"Ti 3d": {"electrons_per_atom": 2.9, "centre_eV": -1.7, "lower_mark_eV": -4.5, "upper_mark_eV": -0.2}, "Pd 4d": {"electrons_per_atom": 9.2, "centre_eV": -3.73, "lower_mark_eV": -4.9, "upper_mark_eV": -2.2}, "Sn 5s": {"electrons_per_atom": 1.4, "centre_eV": -8.32, "lower_mark_eV": -9.5, "upper_mark_eV": -3.1}, "Sn 5p": {"electrons_per_atom": 3.2, "centre_eV": -3.47, "lower_mark_eV": -5.6, "upper_mark_eV": -1.0}}, "states_at_the_fermi_level_per_eV_per_atom": 0.86, "mean_states_per_eV_per_atom_in_ranges_from_the_fermi_level": {"−1.5 to 0 eV": 0.84, "−0.3 to 0 eV": 0.97, "0 to 0.3 eV": 0.72, "0 to 1.5 eV": 0.98}, "shares_at_the_fermi_level_percent": {"Ti 3d": 69, "Pd 4d": 12, "Sn 5p": 3, "the rest": 16}, "states_at_the_fermi_level_per_eV_per_atom_of_its_element": {"Ti 3d": 1.19, "Pd 4d": 0.26, "Sn 5s": 0.048, "Sn 5p": 0.28}}, "structure": {"cell": {"a": 3.995, "b": 12.083, "c": 7.98}, "sites": [["Ti", "4k", 0, 0, 0.2337], ["Ti", "8n", 0, 0.3301, 0.2445], ["Pd", "2b", 0.5, 0, 0], ["Pd", "4i", 0, 0.1675, 0], ["Pd", "4j", 0, 0.1674, 0.5], ["Sn", "2c", 0.5, 0, 0.5]], "relaxed_in": "r²SCAN", "starting_structure": "a calculated one from the Alexandria database"}, "ground_state": {"method": "r²SCAN", "program": "our DFT code", "energy_above_hull_meV_per_atom": 38, "magnetic_order": "antiferromagnetic", "kind_of_order_is_decided_in_this_method": false}, "notes_on_the_results": {"notes": ["Within 1.5 eV of the Fermi level the density of states, per eV and atom and averaged over about 0.1 eV, is highest (1.46) at +0.80 eV. Within 1.5 eV of the Fermi level it is lowest (0.61) at the lower end of that range.", "The remaining notes are on the crystal's structure and ground state.", "The magnetic order is undecided, since the lowest states are too close to rank with confidence."]}, "run_times": {"this_property": ["Our DFT code, r²SCAN single point with density of states (12 atoms, 405 k-points, 2,601-point k-mesh for the density of states, spin-polarised): 2.4 min on 16 vCPUs (AMD EPYC)."]}}